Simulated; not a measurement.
{"material": "amorphous Mg₀.₇Ta₀.₃O₁.₄₅ on Ge", "family": "amorphous insulators on silicon, germanium and other cubic channels", "design": {"channel": "Ge", "host": "Mg", "guest": "Ta", "share": 0.3, "nitrogen": 0}, "what": "one cell of amorphous Mg₀.₇Ta₀.₃O₁.₄₅", "formula": "Mg33Ta14O68", "method": "Quenched from the melt with the learned potential PET-MAD, which also gave the vibrations, and relaxed with its cell in r²SCAN (our DFT code). The gap with vibrations is from one snapshot, so its difference from the gap at rest is noisy. A gap is at Γ. It passes over one filled level for every 20 anions, and up to as many empty ones that are spread over fewer than ten atoms. The optical permittivity is from r²SCAN in VASP.", "check_against_measurements": {"summary": "This method failed its check, against internal photoemission from one group on 12 channels and photoemission from seven groups on silicon. Between channels, a change in the insulator's conduction edge over the channel's valence edge was 0.68 eV off (root mean square), where 0.5 was allowed and predicting no change gives 0.70. A change of insulator was 0.69 eV off for electrons, against 0.64, and 0.87 for holes, against 0.92. Without silica, both were about twice as far off as predicting no change. Against internal photoemission, the conduction edges of insulators other than silica lay 0.5 eV too low on silicon, on average, and 0.5 eV too high on germanium. Barriers for holes were 0.7 eV too high on average, and Al₂O₃'s and HfO₂'s on silicon 0.9 to 2.3 eV too high. Nine of the alloy channels weren't compared, SiGe among them. The channel's gap, which the barrier for electrons subtracts, is unchecked, as are the density, the permittivity and the bonds.", "properties": {}}, "caveats": ["By our own rule, a cell is partly crystallised if its cations' strongest Bragg peak is over half a perfect crystal's. Glassy ones have 0.15 to 0.4 of it, and some lie between.", "The hybrid's gaps of these glasses can miss those of real films by about 2 eV either way. Silica's is 9.9 eV against a measured 8.9 (Afanas'ev and Stesmans, 2000)."], "quench_ps": 13.8, "partly_crystallised": false, "density_g_cm3": 5.215, "optical_permittivity_zz": 3.335, "gap_ev": {"r2scan": 4.331, "hse06": 5.112, "dielectric_dependent_pbe0": 6.339, "dielectric_dependent_pbe0_with_vibrations": 6.143}, "cations": {"Mg": {"anions_around": 4.879, "median_bond_angstrom": 2.038}, "Ta": {"anions_around": 5.714, "median_bond_angstrom": 1.967}}, "largest_force_left_ev_angstrom": 0.072, "structure_from_learned_potential": {"lattice_angstrom": [[11.247, 0.0, 0.0], [0.0, 11.247, 0.0], [0.0, 0.0, 11.247]], "sites_fractional": [["Mg", 0.5824, 0.0973, 0.4629], ["O", 0.1653, 0.158, 0.0896], ["O", 0.6482, 0.7423, 0.9316], ["O", 0.7223, 0.9107, 0.0896], ["O", 0.7153, 0.8192, 0.6343], ["O", 0.3186, 0.4212, 0.0135], ["Mg", 0.524, 0.6216, 0.1612], ["Mg", 0.0118, 0.896, 0.31], ["O", 0.9356, 0.1818, 0.6886], ["Ta", 0.5173, 0.3882, 0.6368], ["O", 0.258, 0.001, 0.238], ["O", 0.476, 0.2461, 0.5558], ["Ta", 0.3308, 0.0988, 0.0926], ["Ta", 0.499, 0.8494, 0.3521], ["Ta", 0.3151, 0.6014, 0.9767], ["O", 0.8395, 0.2166, 0.4941], ["O", 0.497, 0.8514, 0.7148], ["Ta", 0.8965, 0.1753, 0.1753], ["O", 0.8461, 0.8105, 0.332], ["O", 0.2512, 0.8132, 0.7267], ["Mg", 0.5362, 0.4232, 0.3619], ["Mg", 0.9581, 0.0183, 0.755], ["O", 0.0442, 0.0619, 0.421], ["O", 0.5099, 0.5054, 0.5173], ["Mg", 0.1176, 0.5906, 0.7971], ["Mg", 0.7431, 0.9477, 0.2612], ["O", 0.9853, 0.0221, 0.1875], ["O", 0.8856, 0.1402, 0.0041], ["O", 0.7583, 0.1216, 0.237], ["O", 0.425, 0.2035, 0.1731], ["O", 0.6029, 0.2585, 0.3673], ["O", 0.959, 0.9111, 0.6087], ["Ta", 0.0034, 0.1959, 0.5148], ["O", 0.603, 0.7467, 0.4246], ["Mg", 0.0626, 0.0188, 0.0236], ["Mg", 0.2298, 0.8743, 0.8887], ["O", 0.3937, 0.9508, 0.0527], ["O", 0.8205, 0.6632, 0.5106], ["O", 0.1923, 0.6579, 0.552], ["Mg", 0.1331, 0.1265, 0.2732], ["Mg", 0.4855, 0.3842, 0.0656], ["O", 0.7207, 0.2167, 0.8411], ["Mg", 0.3914, 0.7053, 0.7518], ["O", 0.0033, 0.2448, 0.2836], ["O", 0.2081, 0.9344, 0.5478], ["O", 0.5867, 0.0074, 0.8935], ["Mg", 0.9728, 0.4963, 0.0543], ["Mg", 0.2774, 0.4797, 0.1996], ["O", 0.4412, 0.9638, 0.4762], ["O", 0.3646, 0.7533, 0.9244], ["Mg", 0.0467, 0.415, 0.3069], ["Mg", 0.7618, 0.2028, 0.6685], ["Mg", 0.2171, 0.1398, 0.8109], ["Ta", 0.6343, 0.5927, 0.8616], ["O", 0.6788, 0.3561, 0.6207], ["Mg", 0.3142, 0.3867, 0.8217], ["O", 0.8005, 0.9629, 0.8074], ["O", 0.152, 0.8696, 0.0383], ["Mg", 0.0193, 0.3255, 0.7694], ["Mg", 0.5357, 0.1867, 0.8863], ["Mg", 0.5499, 0.8767, 0.0259], ["O", 0.4577, 0.4691, 0.2204], ["Mg", 0.9044, 0.5979, 0.6661], ["O", 0.6992, 0.649, 0.1945], ["O", 0.1111, 0.4255, 0.1455], ["O", 0.9266, 0.3815, 0.9124], ["O", 0.9158, 0.6588, 0.0511], ["O", 0.4834, 0.342, 0.8], ["O", 0.5746, 0.99, 0.2985], ["O", 0.1121, 0.7609, 0.2418], ["O", 0.1418, 0.1965, 0.6324], ["O", 0.4897, 0.7913, 0.1926], ["O", 0.2667, 0.1724, 0.417], ["O", 0.7548, 0.9785, 0.4541], ["O", 0.7049, 0.4921, 0.3816], ["O", 0.6337, 0.0738, 0.6425], ["Mg", 0.7539, 0.0274, 0.9622], ["O", 0.3267, 0.7857, 0.3645], ["Ta", 0.8304, 0.849, 0.5136], ["Ta", 0.3013, 0.2153, 0.5725], ["Ta", 0.7946, 0.6237, 0.3312], ["O", 0.3051, 0.3805, 0.6233], ["O", 0.1073, 0.0106, 0.8488], ["Ta", 0.1866, 0.6923, 0.3755], ["Ta", 0.7789, 0.3151, 0.9641], ["O", 0.7529, 0.5945, 0.745], ["O", 0.0359, 0.4815, 0.6877], ["O", 0.3427, 0.1004, 0.6884], ["O", 0.1677, 0.3004, 0.852], ["O", 0.1966, 0.5263, 0.3568], ["O", 0.3574, 0.1586, 0.9355], ["O", 0.3024, 0.6475, 0.1408], ["O", 0.703, 0.4643, 0.9477], ["Mg", 0.3629, 0.9347, 0.6372], ["Mg", 0.0677, 0.7259, 0.0721], ["O", 0.8431, 0.3343, 0.1272], ["O", 0.1403, 0.604, 0.9677], ["Ta", 0.6404, 0.9428, 0.741], ["O", 0.2925, 0.5601, 0.8025], ["Mg", 0.7348, 0.3359, 0.4461], ["O", 0.5256, 0.5865, 0.7293], ["Mg", 0.1701, 0.322, 0.0217], ["Mg", 0.281, 0.995, 0.4074], ["Mg", 0.2889, 0.837, 0.1532], ["Mg", 0.774, 0.7453, 0.0637], ["O", 0.0607, 0.3502, 0.4745], ["O", 0.4967, 0.5608, 0.9892], ["O", 0.0502, 0.7823, 0.4493], ["O", 0.9311, 0.5468, 0.2964], ["Mg", 0.5951, 0.1844, 0.2119], ["Ta", 0.1157, 0.8086, 0.6142], ["O", 0.0221, 0.7196, 0.7266], ["Mg", 0.6387, 0.6461, 0.5815], ["Mg", 0.16, 0.4726, 0.5595], ["O", 0.6156, 0.2594, 0.0435]]}, "structure_after_r2scan": {"lattice_angstrom": [[11.201, -0.061, -0.201], [-0.061, 10.833, -0.036], [-0.201, -0.036, 11.611]], "sites_fractional": [["Mg", 0.597, 0.0872, 0.459], ["O", 0.162, 0.1693, 0.0906], ["O", 0.6571, 0.7425, 0.9186], ["O", 0.7185, 0.9109, 0.0818], ["O", 0.7318, 0.8205, 0.6253], ["O", 0.3094, 0.4296, 0.0061], ["Mg", 0.5414, 0.6115, 0.1569], ["Mg", 0.0049, 0.9019, 0.314], ["O", 0.9324, 0.1826, 0.6928], ["Ta", 0.515, 0.3929, 0.6416], ["O", 0.2723, 0.0134, 0.2398], ["O", 0.4665, 0.2507, 0.5541], ["Ta", 0.3275, 0.1004, 0.0884], ["Ta", 0.5105, 0.8415, 0.3439], ["Ta", 0.3202, 0.6102, 0.9682], ["O", 0.8387, 0.2206, 0.5002], ["O", 0.5053, 0.8274, 0.692], ["Ta", 0.8981, 0.1807, 0.1798], ["O", 0.8427, 0.8108, 0.3275], ["O", 0.2462, 0.8323, 0.7252], ["Mg", 0.5221, 0.4223, 0.3665], ["Mg", 0.9517, 0.0177, 0.7619], ["O", 0.0353, 0.0594, 0.4183], ["O", 0.5092, 0.5133, 0.5217], ["Mg", 0.0975, 0.589, 0.8079], ["Mg", 0.7437, 0.946, 0.2473], ["O", 0.9865, 0.0231, 0.187], ["O", 0.8783, 0.1411, 0.0129], ["O", 0.7629, 0.1281, 0.2451], ["O", 0.4243, 0.2178, 0.1605], ["O", 0.5937, 0.2519, 0.3703], ["O", 0.9675, 0.9279, 0.6134], ["Ta", 0.0017, 0.1888, 0.5226], ["O", 0.6205, 0.7379, 0.4123], ["Mg", 0.0612, 0.026, 0.0273], ["Mg", 0.2043, 0.8547, 0.8937], ["O", 0.4185, 0.9606, 0.0727], ["O", 0.8236, 0.656, 0.5049], ["O", 0.1751, 0.6518, 0.563], ["Mg", 0.139, 0.1304, 0.2752], ["Mg", 0.4725, 0.3741, 0.0727], ["O", 0.7242, 0.2132, 0.8413], ["Mg", 0.3826, 0.7025, 0.7468], ["O", 0.0119, 0.2546, 0.2804], ["O", 0.2287, 0.8791, 0.5081], ["O", 0.5814, 0.9981, 0.8768], ["Mg", 0.945, 0.5015, 0.1113], ["Mg", 0.2743, 0.5035, 0.2026], ["O", 0.4579, 0.9582, 0.4699], ["O", 0.3923, 0.7598, 0.9154], ["Mg", 0.063, 0.424, 0.3192], ["Mg", 0.7598, 0.2055, 0.6719], ["Mg", 0.215, 0.1271, 0.8078], ["Ta", 0.6274, 0.5876, 0.8555], ["O", 0.6752, 0.3572, 0.6214], ["Mg", 0.313, 0.381, 0.8242], ["O", 0.8, 0.9537, 0.812], ["O", 0.1759, 0.8945, 0.0531], ["Mg", 0.0081, 0.3206, 0.7829], ["Mg", 0.5299, 0.1786, 0.8839], ["Mg", 0.5425, 0.8662, 0.0024], ["O", 0.4518, 0.4737, 0.221], ["Mg", 0.8871, 0.5928, 0.6625], ["O", 0.7128, 0.6426, 0.1839], ["O", 0.1108, 0.4447, 0.1505], ["O", 0.938, 0.3733, 0.9302], ["O", 0.935, 0.6715, 0.0641], ["O", 0.4818, 0.33, 0.7953], ["O", 0.5808, 0.9905, 0.2929], ["O", 0.118, 0.7773, 0.262], ["O", 0.1395, 0.166, 0.6333], ["O", 0.4987, 0.7802, 0.1907], ["O", 0.2611, 0.1689, 0.4231], ["O", 0.7623, 0.9811, 0.4542], ["O", 0.694, 0.4898, 0.3739], ["O", 0.6388, 0.0671, 0.6396], ["Mg", 0.7475, 0.0258, 0.9568], ["O", 0.3439, 0.7752, 0.3496], ["Ta", 0.8439, 0.8491, 0.5073], ["Ta", 0.2968, 0.2127, 0.5755], ["Ta", 0.7917, 0.6212, 0.3293], ["O", 0.2951, 0.3791, 0.6353], ["O", 0.0963, 0.0032, 0.8567], ["Ta", 0.1909, 0.7161, 0.3976], ["Ta", 0.7821, 0.3114, 0.9662], ["O", 0.7301, 0.5949, 0.7286], ["O", 0.017, 0.475, 0.6978], ["O", 0.3446, 0.0896, 0.6814], ["O", 0.1639, 0.2946, 0.8507], ["O", 0.2021, 0.5475, 0.3582], ["O", 0.3523, 0.1484, 0.9316], ["O", 0.286, 0.6613, 0.1216], ["O", 0.7187, 0.4715, 0.9377], ["Mg", 0.373, 0.9241, 0.6207], ["Mg", 0.0951, 0.7314, 0.0899], ["O", 0.84, 0.3439, 0.1304], ["O", 0.1556, 0.6783, 0.9397], ["Ta", 0.6456, 0.9315, 0.7338], ["O", 0.2764, 0.5595, 0.8055], ["Mg", 0.7264, 0.3353, 0.4491], ["O", 0.5021, 0.5652, 0.7401], ["Mg", 0.1467, 0.3359, 0.017], ["Mg", 0.3008, 0.9938, 0.3998], ["Mg", 0.3089, 0.8436, 0.1617], ["Mg", 0.7829, 0.7454, 0.0564], ["O", 0.0693, 0.3447, 0.4834], ["O", 0.5028, 0.5566, 0.9916], ["O", 0.0272, 0.7855, 0.4615], ["O", 0.9266, 0.5374, 0.2935], ["Mg", 0.5911, 0.1752, 0.216], ["Ta", 0.1068, 0.8104, 0.6218], ["O", 0.0115, 0.7184, 0.7204], ["Mg", 0.6392, 0.6537, 0.573], ["Mg", 0.1474, 0.4713, 0.5859], ["O", 0.6193, 0.2567, 0.0389]]}, "run_times": ["r²SCAN and HSE06 on the channel's crystal in our DFT code (8 atoms): 44 s on 16 vCPUs (Intel Xeon).", "melt, quench and vibrations of the glass with PET-MAD, 6 runs (115 atoms): 2,219 to 2,625 s each on 4 vCPUs (AMD EPYC).", "r²SCAN relaxation of the glass in our DFT code, 6 runs (115 atoms): 159 to 523 s each on 16 vCPUs (AMD EPYC).", "levels of the glass in our DFT code, once with HSE06 and twice with dielectric-dependent PBE0, 6 runs (115 atoms): 299 to 588 s each on 16 vCPUs (AMD EPYC).", "melt and quench of the insulator on the channel with PET-MAD, 10 runs (251 atoms): 782 to 1,534 s each on 16 vCPUs (AMD EPYC, Intel Xeon).", "r²SCAN relaxation of the stack in our DFT code, 10 runs (251 atoms): 276 to 658 s each on 16 vCPUs (AMD EPYC, Intel Xeon)."]}